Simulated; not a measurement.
{"formula": "NbRhPt3", "space_group": "Cmcm", "property": "orbital make-up of the electronic states", "method": {"name": "r²SCAN, with Löwdin's projections of the states", "program": "our DFT code", "known_error": "In our tests on 61 crystals, our DFT code and VASP agreed within 0.05 eV on a centre and 1 point on a share nine times in ten, but another choice of orbitals often changes a share by 10 to 60% of itself, and typically moves a centre by 0.1 eV, or by 0.3 for an early metal's d and 0.7 for a metal's p."}, "notes": ["Our DFT code projects the states on free atoms' orbitals, made orthogonal by Löwdin's method, and our own script averages over energy, so counts and shares are approximate.", "A shell's centre is the mean energy of the middle 80% of its filled states, over all its element's atoms, and its marks are the means around their 10% and 90% points. Its count includes its share of the bonds, so a formally empty shell has one too.", "Energies are from the Fermi level, and states are counted down to −12 eV, or −17 for Nb 4d. A shell may have gaps between its marks, so its centre is a mean and needn't be a level. Weight in a distant band can pull a mark far out, and the centre too.", "Densities of states are of both spins, and are converged to about 5%, except beside narrow peaks and in dips. Those at the Fermi level are averaged over about 0.1 eV, so beside a steep edge they take in its tail.", "The rest of the states lies in shells that aren't named, such as most elements' outer s, or in no orbital, as between the atoms. Most metals' empty p shells aren't projected on, so their neighbours' counts and shares take in part of that weight.", "These states are calculated without spin–orbit coupling, which would split Pt 5d."], "structure": {"cell": {"a": 3.921, "b": 20.024, "c": 3.89}, "sites": [["Nb", "4c", 0, 0.1512, 0.25], ["Rh", "4c", 0, 0.3533, 0.25], ["Pt", "4c", 0, 0.551, 0.25], ["Pt", "4c", 0, 0.7498, 0.25], ["Pt", "4c", 0, 0.9452, 0.25]], "relaxed_in": "r²SCAN", "starting_structure": "a calculated one from the Open Quantum Materials Database"}, "values": {"filled_shells": {"Nb 4d": {"electrons_per_atom": 4.0, "centre_eV": -3.59, "lower_mark_eV": -6.2, "upper_mark_eV": -1.0}, "Rh 4d": {"electrons_per_atom": 8.3, "centre_eV": -2.84, "lower_mark_eV": -5.6, "upper_mark_eV": -0.6}, "Pt 5d": {"electrons_per_atom": 8.9, "centre_eV": -3.8, "lower_mark_eV": -6.1, "upper_mark_eV": -1.2}}, "states_at_the_fermi_level_per_eV_per_atom": 0.82, "mean_states_per_eV_per_atom_in_ranges_from_the_fermi_level": {"−1.5 to 0 eV": 0.85, "−0.3 to 0 eV": 0.91, "0 to 0.3 eV": 0.6, "0 to 1.5 eV": 0.65}, "shares_at_the_fermi_level_percent": {"Pt 5d": 50, "Rh 4d": 32, "Nb 4d": 10, "the rest": 8}, "states_at_the_fermi_level_per_eV_per_atom_of_its_element": {"Nb 4d": 0.42, "Rh 4d": 1.3, "Pt 5d": 0.69}}, "ground_state": {"method": "r²SCAN", "program": "our DFT code", "energy_above_hull_meV_per_atom": 5, "magnetic_order": "none"}, "notes_on_the_results": {"notes": ["Within 1.5 eV of the Fermi level the density of states, per eV and atom and averaged over about 0.1 eV, is highest (1.29) at the lower end of that range. Within 1.5 eV of the Fermi level it is lowest (0.45) at +0.75 eV."]}, "run_times": {"this_property": ["Our DFT code, r²SCAN single point with density of states (10 atoms, 9×9×9 k-mesh, 17×17×17 k-mesh for the density of states): 57 s on 16 vCPUs (AMD EPYC)."]}}